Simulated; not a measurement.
{"formula": "K3Ag2CeBr9", "space_group": "P-3m1", "property": "band gap", "method": {"name": "HSE06, without phonons or spin–orbit coupling, but for the values that name the coupling", "program": "dft", "known_error": "In our three tests on gaps that end in an empty f level, HSE06 without spin–orbit coupling lay 0 to 1.1 eV above the measured optical gap."}, "notes": ["The change that spin–orbit coupling makes to the gap is from HSE06 made self-consistent with it.", "The remaining notes are on the crystal's structure and ground state.", "r²SCAN leaves the 4f electron of trivalent Ce at the Fermi level, which can make an insulator a metal. A partly filled 4f shell has several states in r²SCAN, and a calculation can end in one that is up to 0.1 eV per atom above the lowest."], "caution": "The crystal's structure or ground state is in some doubt; see the notes after the results.", "values": {"band_gap_eV": 1.0, "gap_type": "indirect", "valence_top_at": "Γ", "conduction_bottom_at": "M", "least_direct_gap_eV": 1.09, "least_direct_gap_at": "L", "band_gap_with_spin_orbit_eV": 0.85, "least_direct_gap_with_spin_orbit_eV": 0.94}, "structure": {"cell": {"a": 7.782, "c": 9.766}, "sites": [["K", "1a", 0, 0, 0], ["K", "2d", "1/3", "2/3", 0.2517], ["Ag", "2d", "1/3", "2/3", 0.8434], ["Ce", "1b", 0, 0, 0.5], ["Br", "3e", 0.5, 0, 0], ["Br", "6i", 0.1664, 0.8336, 0.6686]], "relaxed_in": "r²SCAN+rVV10", "starting_structure": "a calculated one from the Alexandria database"}, "ground_state": {"method": "r²SCAN+rVV10", "program": "dft", "energy_above_hull_meV_per_atom": 75, "band_gap_eV": 0.23, "magnetic_order": "none"}, "notes_on_the_results": {"notes": ["The remaining notes are on the crystal's structure and ground state.", "Its Ce comes out tetravalent, with no moment, which is doubtful in a compound without N, O, F or Cl: in our tests Ce was trivalent in all 30 such compounds that had a gap and a measured structure, though most of their formulas ask for that. So the real crystal, if it exists, may have moments on Ce, and then a narrower gap or none, whatever the method's usual error."]}, "run_times": {"this_property": ["HSE06 single point with band energies, 2 runs (15 atoms): 79 s (9 k-points, bands at 4 k-points) and 1.7 min (36 k-points, bands at 3 k-points) on 16 vCPUs.", "HSE06 single point (15 atoms, 36 k-points): 2.0 min on 16 vCPUs (Intel Xeon).", "r²SCAN+SOC single point with band energies (15 atoms, 36 k-points, with a search for the band edges over many further k-points): 13 s on 16 vCPUs (AMD EPYC).", "HSE06+SOC single point with band energies, 4 runs (15 atoms, 9 k-points): from 2.2 min (bands at 2 k-points) to 3.7 min (bands at 7 k-points) on 32 vCPUs (AMD EPYC), summing to 12 min.", "r²SCAN single point, 2 runs (15 atoms): 10 s (18 k-points) and 11 s (100 k-points) on 4 vCPUs (AMD EPYC).", "r²SCAN single point with band energies (15 atoms, 4×4×4 k-mesh, bands at 38 k-points): 19 s on 16 vCPUs (Intel Xeon).", "r²SCAN single point with band energies (15 atoms, 4×4×4 k-mesh, bands at 6 k-points): 9 s on 4 vCPUs (AMD EPYC).", "Together these used 7.8 vCPU-hours."]}}